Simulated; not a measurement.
{"formula": "ScNiIr", "space_group": "Imma", "property": "plasma frequency and Fermi velocity", "method": {"name": "r²SCAN", "program": "The DFT code and BoltzTraP2 26.3.1", "known_error": "In our tests on 28 metals, its plasma frequencies missed the measured ones by 13% in the median and were mostly too high, most of all in the magnets Fe and FeSn, at 1.7 and 2.6 times the measured."}, "notes": ["BoltzTraP2 interpolated the bands from 369 irreducible k-points. The sums over the Fermi surface are at 300 K, without spin–orbit coupling. The plasma frequency is Drude's, unscreened. All electrons are taken to have one mean free path λ, which isn't calculated. Correlations that make electrons heavier are left out."], "structure": {"cell": {"a": 4.817, "b": 5.252, "c": 7.076}, "sites": [["Sc", "4e", 0, 0.25, 0.6214], ["Ni", "4c", 0.25, 0.25, 0.25], ["Ir", "4a", 0, 0, 0]], "relaxed_in": "r²SCAN", "starting_structure": "a calculated one from the Alexandria database"}, "values": {"plasma_frequency_eV": 3.9, "rms_fermi_velocity_1e5_m_per_s": 3.16, "resistivity_times_mean_free_path_1e-16_ohm_m2": 11.2, "lowest_plasma_frequency_eV": 3.79, "highest_plasma_frequency_eV": 4.05, "resistivity_times_mean_free_path_along_best_axis_1e-16_ohm_m2": 10.3, "resistivity_times_mean_free_path_along_worst_axis_1e-16_ohm_m2": 12.2}, "ground_state": {"method": "r²SCAN", "program": "dft", "energy_above_hull_meV_per_atom": 20, "magnetic_order": "none"}, "notes_on_the_results": {"notes": ["The plasma frequency is 4.05 eV along a, 3.85 along c and 3.79 along b, with a root mean square of 3.90. On their own k-mesh, these sums have 0.87 states per eV and atom at the Fermi level.", "The resistivity times λ is 10.3 × 10⁻¹⁶ Ω m² along a, 11.1 along b and 12.2 along c, with a harmonic mean of 11.2."]}, "run_times": {"this_property": ["r²SCAN single point with band energies, 2 runs (6 atoms, 8×8×8 k-mesh): 12 s (bands at 140 k-points) and 24 s (bands at 320 k-points) on 4 vCPUs (AMD EPYC).", "r²SCAN single point with band energies (6 atoms, 8×8×8 k-mesh, bands at 369 k-points): 8 s on 16 vCPUs (AMD EPYC).", "BoltzTraP2, band interpolation and Boltzmann transport, 2 runs (6 atoms, 7 bands): 4 s (140 irreducible k-points) and 4 s (369 irreducible k-points) on 4 vCPUs (AMD EPYC).", "Together these used 5.1 vCPU-minutes."]}}